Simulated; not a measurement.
{"material": "amorphous Sb₄₉Te₅₁", "family": "infrared chalcogenide glasses", "design": {"base": "Te", "second": "Sb", "second_percent": 49, "third": null, "third_percent": 0, "fourth": null, "fourth_percent": 0}, "nominal_atomic_percent": {"Sb": 49.0, "Te": 51.0}, "method": "One cell of this glass, which learned potentials quenched from the melt and DFT then relaxed. One cell's values scatter about the glass's. The melts were cooled under a load, which was chosen to bring six trial glasses near their measured densities. So fast a quench leaves more disorder than a real glass has, and the composition may really crystallise or unmix. The cells were relaxed in r²SCAN+rVV10 at one k-point, without spin, first by VASP and then more tightly by our DFT code, which moved this cell's atoms by up to 0.04 Å. The density, the neighbours, the spectrum and HSE06's levels are our DFT code's, of the cells as it left them. The moduli, the formation energy and any dielectric constant are VASP's, of the cells as VASP had left them. A cell counts as relaxed if no force is over 0.15 eV/Å. A learned potential proposes how the ions follow a strain or a field, and directions in which it slides are pinned. That can leave one cell's modulus a fifth too high. The moduli are Voigt's averages, an upper bound. Neighbours are counted within 0.4 Å of the sum of their covalent radii but not across four-membered rings, and their means are over the atoms. The mean bond length averages each kind of bond's median. The formation energy is from the elements' crystals and molecules, whose runs had their own cutoff and k-meshes, with no correction. The electrons' responses are plain r²SCAN's. The spectrum is our DFT code's, of independent electrons on a 2×2×2 mesh, with the empty bands raised by HSE06's shift. Tauc's line is fitted where α is 100,000 to 400,000 per cm. The index is at 1550 nm, from that spectrum alone. The index leaves out the defects' absorption, below the Tauc gap or under 0.25 eV in r²SCAN. A nearly gapless cell's index can be a fifth from the others'. In plain r²SCAN this cell's gap is 0.29 eV at Γ, but 0.03 eV on the spectrum's mesh, so a gap at Γ overstates its band gap.", "check_against_measurements": {"summary": "Against measurements on chalcogenide films and glasses, this method's mean error, and its root-mean-square error in a change, were: density 3% low and 4% (32 cases, and 1 with no value); Young's modulus 14% low and 20% (32 cases); index 7% high and 11% (18 cases); dielectric constant κ 4% high and 24% (8 cases, and 2 with no value); Tauc gap 22% low and 29% (27 cases). Over amorphous materials of all sorts, they were 1% high and 2% for 50 bond lengths, and 1% high and 13% for 53 coordination numbers. Between like materials the Tauc gap did no better than predicting no change. There were too few cases to judge dielectric constant κ. No formation energy or thermal conductivity was compared. The check didn't have our DFT code's relaxation, spectra and levels, so the errors with those are untested.", "properties": {"density": {"bar": "met", "least_change_taken_as_resolved": "10%"}, "Young's modulus": {"bar": "missed, with an error in a change of 20%, against a bar of 13% and 44% for predicting no change", "least_change_taken_as_resolved": "22%"}, "refractive index": {"bar": "missed, with an error in a change of 11%, against a bar of 3.5% and 22% for predicting no change", "least_change_taken_as_resolved": "13%"}, "mean bond length": {"bar": "missed, with an error in a change of 2.7% among films, against a bar of 2% and 22% for predicting no change", "least_change_taken_as_resolved": "4%"}, "mean coordination number": {"bar": "missed, with an error in a change of 13% (15% among films), against a bar of 10% and 69% for predicting no change", "least_change_taken_as_resolved": "17%"}}, "failed": {"Tauc gap, between like materials": "an error in a change of 29%, against a bar of 9% and 24% for predicting no change"}}, "atoms_in_the_cell": {"Sb": 50, "Te": 52}, "density_g_per_cm3": 5.919, "youngs_modulus_gpa": null, "mean_coordination": 2.706, "mean_bond_length_angstrom": 2.908, "formation_energy_ev_per_atom": 0.02, "refractive_index": 5.186, "tauc_gap_ev": 0.456, "bulk_modulus_gpa": null, "shear_modulus_gpa": null, "hse06_gap_between_levels_at_gamma_ev": 0.397, "failures": ["It gave no response to a field. As VASP had left it, its gap in r²SCAN is under 0.25 eV, which is too narrow for a finite field."], "structure_from_the_learned_potential": {"cubic_cell_side_angstrom": 15.038, "positions_angstrom": {"Sb": [[6.791, 1.258, 10.608], [7.737, 0.544, 4.361], [2.288, 11.194, 5.626], [13.725, 6.565, 10.187], [4.359, 3.77, 6.528], [7.635, 6.685, 2.966], [0.318, 13.872, 2.955], [10.78, 6.474, 7.376], [2.548, 13.199, 14.926], [12.405, 0.841, 0.344], [8.398, 13.809, 10.527], [10.998, 11.764, 5.046], [2.231, 5.981, 12.501], [13.573, 5.914, 7.377], [11.889, 12.412, 12.654], [9.526, 3.767, 1.323], [7.582, 1.963, 14.82], [4.617, 14.887, 9.09], [5.151, 8.99, 9.884], [9.628, 8.583, 0.014], [13.203, 9.109, 2.337], [12.633, 13.375, 8.836], [11.567, 11.311, 0.273], [8.177, 8.878, 6.633], [1.235, 3.252, 3.454], [9.629, 10.866, 11.686], [2.071, 9.408, 2.784], [3.825, 0.457, 1.4], [4.083, 12.612, 12.525], [13.612, 10.064, 12.406], [14.8, 11.385, 8.605], [12.041, 2.601, 4.902], [10.47, 5.913, 3.319], [4.145, 7.516, 6.143], [13.377, 1.923, 11.596], [5.684, 10.416, 3.543], [9.717, 4.316, 5.689], [9.108, 12.746, 0.665], [2.165, 9.156, 14.915], [12.389, 14.094, 6.03], [6.615, 5.191, 12.121], [14.193, 8.422, 5.993], [8.213, 13.168, 7.725], [0.344, 12.048, 11.332], [10.669, 2.763, 8.499], [2.917, 0.241, 5.718], [7.525, 5.533, 9.297], [0.231, 7.322, 3.47], [14.782, 4.336, 0.055], [3.869, 1.854, 13.372]], "Te": [[3.19, 13.418, 3.396], [1.084, 3.379, 12.744], [2.651, 14.719, 11.183], [14.984, 10.862, 0.218], [10.865, 0.858, 10.614], [2.491, 10.293, 11.665], [14.622, 0.416, 9.237], [6.053, 12.248, 9.888], [8.466, 12.775, 4.248], [9.967, 14.899, 14.028], [12.273, 13.271, 2.152], [7.541, 2.712, 8.194], [14.875, 6.996, 13.728], [5.698, 10.33, 6.464], [13.442, 4.529, 3.411], [2.174, 5.201, 1.525], [14.618, 11.553, 4.729], [7.934, 6.333, 0.009], [11.419, 8.311, 4.695], [10.348, 11.133, 7.799], [4.095, 2.318, 3.982], [2.208, 12.963, 7.838], [10.479, 5.277, 10.031], [5.774, 14.467, 6.23], [4.348, 11.08, 0.375], [14.239, 14.892, 13.272], [0.609, 1.511, 1.215], [10.464, 8.214, 12.419], [11.958, 3.396, 13.981], [2.795, 2.102, 8.157], [8.602, 3.107, 12.33], [5.213, 3.582, 0.244], [2.128, 5.372, 5.846], [4.474, 7.898, 2.955], [7.061, 6.322, 5.92], [7.717, 11.184, 13.744], [4.522, 3.533, 11.078], [6.536, 14.644, 1.831], [5.349, 8.243, 12.51], [4.602, 6.293, 8.831], [13.75, 2.883, 8.0], [1.809, 8.976, 7.372], [10.489, 1.435, 2.747], [6.068, 14.968, 13.268], [1.463, 6.516, 9.841], [7.962, 8.569, 9.478], [9.942, 0.346, 6.717], [12.775, 9.211, 9.67], [8.32, 9.592, 3.093], [7.355, 3.71, 3.18], [12.001, 7.091, 0.75], [0.061, 0.681, 5.12]]}}, "structure_relaxed_by_dft": {"cubic_cell_side_angstrom": 15.283, "positions_angstrom": {"Sb": [[6.855, 1.188, 10.722], [8.0, 0.458, 4.323], [2.511, 11.528, 5.676], [13.984, 6.864, 10.253], [4.494, 3.734, 6.44], [8.27, 6.779, 3.322], [0.362, 14.116, 3.002], [11.104, 6.454, 7.475], [2.193, 13.386, 14.922], [12.38, 0.921, 0.206], [8.49, 14.042, 10.664], [11.337, 11.984, 5.175], [2.371, 5.99, 12.509], [13.949, 6.084, 7.463], [11.988, 12.328, 13.528], [9.445, 3.862, 1.408], [7.627, 1.907, 15.082], [4.572, 14.851, 9.109], [5.273, 8.928, 10.122], [9.925, 8.741, 0.031], [13.461, 9.24, 2.456], [12.836, 13.52, 9.044], [11.472, 11.527, 0.965], [8.269, 9.017, 6.844], [1.471, 3.341, 3.327], [9.834, 11.007, 12.104], [2.116, 9.541, 2.986], [3.435, 0.351, 1.007], [4.024, 12.857, 12.759], [13.792, 10.133, 12.954], [14.851, 11.377, 9.039], [12.464, 2.519, 5.004], [11.105, 5.802, 3.432], [4.178, 7.688, 6.258], [13.379, 2.238, 11.837], [5.799, 10.597, 3.716], [10.227, 4.254, 5.802], [8.934, 13.006, 0.786], [2.168, 9.303, 0.064], [12.754, 14.236, 6.248], [6.737, 5.142, 12.281], [14.39, 8.621, 6.086], [8.443, 13.445, 7.842], [0.232, 12.12, 11.762], [10.717, 2.61, 8.61], [3.018, 0.237, 5.723], [7.774, 5.467, 9.428], [0.243, 7.473, 3.641], [15.207, 4.616, 15.183], [3.943, 2.002, 13.508]], "Te": [[3.332, 13.772, 3.332], [1.057, 3.42, 12.818], [2.683, 14.938, 11.265], [15.093, 10.85, 0.291], [11.043, 0.798, 10.777], [2.468, 10.489, 11.995], [14.798, 0.428, 9.278], [6.094, 12.491, 10.073], [8.836, 12.983, 4.22], [9.99, 15.084, 14.31], [12.531, 13.729, 2.368], [7.627, 2.69, 8.343], [0.032, 7.119, 13.779], [5.859, 10.558, 6.613], [13.82, 4.457, 3.474], [2.235, 5.372, 1.379], [15.091, 11.949, 4.862], [7.995, 6.759, 0.374], [11.649, 8.302, 4.768], [10.489, 11.363, 7.87], [4.202, 2.271, 3.933], [2.307, 13.295, 7.945], [10.616, 5.185, 10.107], [5.973, 14.766, 6.187], [4.097, 11.46, 0.465], [14.205, 0.015, 13.315], [0.815, 1.533, 1.154], [10.403, 8.246, 12.622], [12.015, 3.483, 14.094], [2.851, 2.142, 8.077], [8.596, 2.869, 12.331], [5.402, 3.749, 15.231], [2.358, 5.474, 5.757], [4.574, 8.121, 3.033], [7.179, 6.486, 6.037], [7.792, 11.288, 14.033], [4.558, 3.671, 11.17], [6.635, 15.159, 1.869], [5.232, 8.043, 12.724], [4.669, 6.458, 8.854], [13.782, 2.744, 8.075], [1.88, 9.244, 7.35], [10.624, 1.639, 2.769], [6.073, 15.265, 13.493], [1.457, 6.817, 9.943], [8.105, 8.648, 9.677], [10.245, 0.219, 6.774], [12.848, 9.477, 9.958], [8.416, 9.724, 3.328], [7.187, 4.125, 3.073], [12.351, 7.271, 0.759], [0.236, 0.837, 5.021]]}}, "structure_as_vasp_had_left_it": {"cubic_cell_side_angstrom": 15.281, "positions_angstrom": {"Sb": [[6.843, 1.183, 10.717], [8.021, 0.469, 4.328], [2.515, 11.529, 5.663], [13.971, 6.849, 10.265], [4.494, 3.737, 6.448], [8.262, 6.764, 3.323], [0.376, 14.13, 2.997], [11.088, 6.463, 7.468], [2.193, 13.386, 14.933], [12.382, 0.938, 0.202], [8.497, 14.038, 10.653], [11.347, 11.968, 5.167], [2.391, 5.969, 12.49], [13.937, 6.08, 7.464], [11.986, 12.338, 13.523], [9.433, 3.864, 1.397], [7.632, 1.906, 15.072], [4.569, 14.854, 9.114], [5.265, 8.944, 10.13], [9.909, 8.758, 0.034], [13.461, 9.244, 2.452], [12.844, 13.523, 9.04], [11.473, 11.531, 0.968], [8.275, 9.012, 6.84], [1.467, 3.347, 3.343], [9.822, 11.017, 12.098], [2.122, 9.542, 2.982], [3.445, 0.37, 0.997], [4.032, 12.843, 12.764], [13.784, 10.125, 12.95], [14.876, 11.383, 9.041], [12.478, 2.524, 5.013], [11.106, 5.808, 3.414], [4.175, 7.691, 6.257], [13.393, 2.229, 11.821], [5.8, 10.595, 3.71], [10.219, 4.255, 5.788], [8.927, 13.022, 0.801], [2.177, 9.294, 0.047], [12.769, 14.23, 6.232], [6.716, 5.133, 12.314], [14.39, 8.63, 6.087], [8.433, 13.427, 7.825], [0.241, 12.123, 11.778], [10.693, 2.624, 8.6], [3.019, 0.23, 5.736], [7.759, 5.481, 9.447], [0.249, 7.465, 3.643], [15.188, 4.619, 15.175], [3.926, 1.977, 13.505]], "Te": [[3.342, 13.767, 3.349], [1.052, 3.403, 12.814], [2.665, 14.923, 11.275], [15.098, 10.853, 0.293], [11.037, 0.792, 10.764], [2.465, 10.464, 12.005], [14.8, 0.443, 9.268], [6.093, 12.479, 10.083], [8.847, 12.988, 4.197], [9.99, 15.09, 14.301], [12.549, 13.744, 2.347], [7.619, 2.698, 8.334], [0.056, 7.126, 13.762], [5.846, 10.549, 6.62], [13.826, 4.45, 3.446], [2.227, 5.375, 1.382], [15.084, 11.946, 4.854], [7.978, 6.763, 0.375], [11.645, 8.303, 4.772], [10.508, 11.343, 7.858], [4.21, 2.266, 3.941], [2.295, 13.286, 7.947], [10.606, 5.191, 10.11], [5.978, 14.763, 6.216], [4.109, 11.459, 0.473], [14.206, 0.004, 13.318], [0.814, 1.532, 1.159], [10.385, 8.247, 12.618], [12.02, 3.504, 14.076], [2.857, 2.133, 8.097], [8.599, 2.877, 12.327], [5.398, 3.757, 15.208], [2.339, 5.466, 5.769], [4.579, 8.11, 3.034], [7.178, 6.473, 6.051], [7.782, 11.286, 14.037], [4.557, 3.66, 11.152], [6.636, 15.155, 1.867], [5.211, 8.036, 12.74], [4.662, 6.468, 8.863], [13.785, 2.782, 8.076], [1.873, 9.242, 7.359], [10.621, 1.639, 2.768], [6.069, 15.25, 13.477], [1.449, 6.786, 9.92], [8.105, 8.641, 9.685], [10.244, 0.21, 6.771], [12.858, 9.475, 9.962], [8.424, 9.713, 3.341], [7.176, 4.109, 3.079], [12.348, 7.276, 0.746], [0.235, 0.845, 5.038]]}}, "notes_on_the_results": {"why_null": "Values of youngs_modulus_gpa, bulk_modulus_gpa and shear_modulus_gpa that aren't known to be sound are left out."}, "run_times": ["melt and quench on a learned NEP in LAMMPS, and an anneal on PET-MAD-S 1.6, 6 runs (98 to 102 atoms): 730 to 1,007 s each on 4 vCPUs (Intel Xeon).", "r²SCAN+rVV10 relaxation in our DFT code, 6 runs (98 to 102 atoms): 75 to 240 s each on 8 vCPUs (AMD EPYC, Intel Xeon).", "r²SCAN optical spectrum and HSE06 levels in our DFT code, 6 runs (98 to 102 atoms): 126 to 268 s each on 16 vCPUs (AMD EPYC, Intel Xeon)."]}